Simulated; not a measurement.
{"formula": "CaCo2Ga3", "space_group": "Cmcm", "property": "orbital make-up of the electronic states", "method": {"name": "r²SCAN, with Löwdin's projections of the states", "program": "our DFT code", "known_error": "In our tests on 61 crystals, our DFT code and VASP agreed within 0.05 eV on a centre and 1 point on a share nine times in ten, but another choice of orbitals often changes a share by 10 to 60% of itself, and typically moves a centre by 0.1 eV, or by 0.3 for an early metal's d and 0.7 for a metal's p."}, "notes": ["Our DFT code projects the states on free atoms' orbitals, made orthogonal by Löwdin's method, and our own script averages over energy, so counts and shares are approximate.", "A shell's centre is the mean energy of the middle 80% of its filled states, over all its element's atoms, and its marks are the means around their 10% and 90% points. Its count includes its share of the bonds, so a formally empty shell has one too.", "Energies are from the Fermi level, and states are counted down to −12 eV, or −17 for Ga 4s and Ga 4p. A shell may have gaps between its marks, so its centre is a mean and needn't be a level. Weight in a distant band can pull a mark far out, and the centre too.", "Densities of states are of both spins, and are converged to about 5%, except beside narrow peaks and in dips. Those at the Fermi level are averaged over about 0.1 eV, so beside a steep edge they take in its tail.", "The rest of the states lies in shells that aren't named, such as most elements' outer s, or in no orbital, as between the atoms. Most metals' empty p shells aren't projected on, so their neighbours' counts and shares take in part of that weight.", "The empty d shell of Ca is projected on for the shares, and not for the counts.", "The d shell of Ca is wide enough to take in part of the neighbours' states, so its weight at the Fermi level can be too high.", "The remaining notes are on the crystal's structure and ground state.", "r²SCAN puts the magnetic metals Cr, Fe and Co too low in energy beside many of their compounds, so one that has been made can seem unstable, most of all where that element is among its competing phases.", "r²SCAN can give a metal moments that are too large, or that the real one lacks, and can choose the wrong order."], "structure": {"cell": {"a": 9.813, "b": 8.093, "c": 4.949}, "sites": [["Ca", "4c", 0, 0.1635, 0.25], ["Co", "8e", 0.2862, 0, 0], ["Ga", "4c", 0, 0.5574, 0.25], ["Ga", "8g", 0.1922, 0.7724, 0.25]], "relaxed_in": "r²SCAN", "starting_structure": "a calculated one from the Materials Project"}, "values": {"filled_shells": {"Co 3d": {"electrons_per_atom": 7.9, "centre_eV": -2.32, "lower_mark_eV": -4.0, "upper_mark_eV": -0.8}, "Ga 4s": {"electrons_per_atom": 1.2, "centre_eV": -7.03, "lower_mark_eV": -10.0, "upper_mark_eV": -2.7}, "Ga 4p": {"electrons_per_atom": 2.6, "centre_eV": -3.46, "lower_mark_eV": -7.8, "upper_mark_eV": -0.8}}, "states_at_the_fermi_level_per_eV_per_atom": 0.52, "mean_states_per_eV_per_atom_in_ranges_from_the_fermi_level": {"−1.5 to 0 eV": 0.68, "−0.3 to 0 eV": 0.43, "0 to 0.3 eV": 0.48, "0 to 1.5 eV": 0.5}, "shares_at_the_fermi_level_percent": {"Co 3d": 56, "Ga 4p": 28, "Ca 3d": 9, "Ga 4s": 3, "the rest": 5}, "states_at_the_fermi_level_per_eV_per_atom_of_its_element": {"Ca 3d": 0.28, "Co 3d": 0.87, "Ga 4s": 0.029, "Ga 4p": 0.29}}, "ground_state": {"method": "r²SCAN", "program": "our DFT code", "energy_above_hull_meV_per_atom": 25, "magnetic_order": "antiferromagnetic"}, "notes_on_the_results": {"notes": ["Within 1.5 eV of the Fermi level the density of states, per eV and atom and averaged over about 0.1 eV, is highest (1.03) at −1.10 eV. Within 1.5 eV of the Fermi level it is lowest (0.26) at +1.35 eV."]}, "run_times": {"this_property": ["Our DFT code, r²SCAN single point with density of states, 2 runs (24 atoms, 140 k-points, 728-point k-mesh for the density of states, spin-polarised): 99 s to 1.9 min each on 16 vCPUs (AMD EPYC).", "Of these, the runs added for the analysis of the shells (methods run: r²SCAN) used 30 vCPU-minutes.", "Of these, the runs added for the analysis of the Fermi level (methods run: r²SCAN) used 26 vCPU-minutes.", "A calculation may also rest on runs that weren't added for it."]}}